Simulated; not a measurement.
{"formula": "Ba3Bi2TeO9", "space_group": "P-3c1", "property": "relaxed structure and ground state", "method": {"name": "optB86b-vdW", "program": "VASP 6.6.1", "in_general": "The crystal is relaxed with density functional theory in VASP, a plane-wave PAW code, using optB86b-vdW, a nonlocal van der Waals functional, with spin. DFT starts from a learned potential's guess (PET-MAD or PET-OMat) where that lies near the starting structure, and from the starting structure too where the guess goes far. A few collinear magnetic orders are tried wherever a moment survives, and the relaxation keeps the starting symmetry unless such an order lowers it. All this is at 0 K, for perfectly ordered crystals, without zero-point energy, spin–orbit coupling or a Hubbard U. VASP gives the energies, forces and stresses, and our own optimiser moves the atoms and the cell, with the stress corrected for the finite cutoff.", "caveats": ["Spin–orbit coupling, which is left out, may narrow this gap. In our tests on 266 insulators with bismuth, pooled over methods from PBE and r²SCAN to hybrids and G₀W₀, it took 0.45 eV off the gap in the median, and up to 1.7."]}, "values": {"volume_Å3_per_atom": 16.54, "density_g_per_cm3": 7.37, "formation_energy_eV_per_atom": -2.101, "band_gap_eV": 2.14, "least_direct_gap_eV": 2.18, "magnetic_order": "none"}, "structure": {"cell": {"a": 6.224, "c": 14.786}, "sites": [["Ba", "2a", 0, 0, 0.25], ["Ba", "4d", "1/3", "2/3", 0.0832], ["Bi", "4d", "1/3", "2/3", 0.3336], ["Te", "2b", 0, 0, 0], ["O", "6f", 0.4398, 0, 0.25], ["O", "12g", 0.0728, 0.2876, 0.9239]], "relaxed_in": "optB86b-vdW", "starting_structure": "a measured one from the Crystallography Open Database", "before_relaxation": {"space_group": "P-3c1", "cell": {"a": 6.183, "c": 14.864}, "sites": [["Ba", "2a", 0, 0, 0.25], ["Ba", "4d", "1/3", "2/3", 0.081], ["Bi", "4d", "1/3", "2/3", 0.3314], ["Te", "2b", 0, 0, 0], ["O", "6f", 0.4543, 0, 0.25], ["O", "12g", 0.0866, 0.2882, 0.926]]}}, "measured": ["Measured at an unlisted temperature: a = 6.183 Å and c = 14.864 Å (Park and Woodward, International Journal of Inorganic Materials 2, 153, 2000; COD 1521722). The relaxed volume is 0.8% larger. In the measured cell, the relaxed fractional coordinates put every atom within 0.09 Å of its measured place."], "notes_on_the_results": {"notes": ["Relaxed Ba₃Bi₂TeO₉: space group P-3c1, 30 atoms in the primitive cell, 16.54 Å³ per atom, 7.37 g/cm³", "Neighbours: Ba1 has 9 O (3 at 2.74 and 6 at 3.04 Å) [3 more O at 3.49 Å]. Ba2 has 9 O (3 at 2.68, 3 at 3.07 and 3 at 3.15 Å) [3 more O at 3.56 Å]. Bi has 6 O (3 at 2.21 and 3 at 2.48 Å). Te has 6 O at 1.97 Å [TeO₆ octahedron]. O1 has 2 Bi at 2.21 Å (161° apart) and 3 Ba (1 at 2.74 and 2 at 3.07 Å). O2 has 1 Te at 1.97 Å, 1 Bi at 2.48 Å and 3 Ba (1 at 2.68, 1 at 3.04 and 1 at 3.15 Å). The shortest Ba–Bi distance is 3.69 Å.", "Formation energy: −2.101 eV per atom, from bcc Ba (space group Im-3m), rhombohedral Bi (space group R-3m), trigonal Te (space group P3_121) and O₂ molecules.", "Magnetism: no moments survive from a start with parallel spins.", "Band gap (optB86b-vdW): 2.14 eV, indirect, from a point near k = (0.01, 0.24, 0.11) to a point near k = (0, 0.35, 0.3). At their nearest, the two edges' k-points lie 0.14 Å⁻¹ apart. The least direct gap is 2.18 eV, at a point near k = (0.01, 0.31, 0.28). Spin–orbit coupling, which is left out, may narrow this gap. In our tests on 266 insulators with bismuth, pooled over methods from PBE and r²SCAN to hybrids and G₀W₀, it took 0.45 eV off the gap in the median, and up to 1.7. Here k is in the reciprocal axes of the conventional cell."]}, "run_times": {"this_calculation": ["VASP, optB86b-vdW single point, 2 runs (30 atoms): 3.0 min (9 k-points, spin-polarised, light settings) and 3.1 min (50 k-points) on 32 vCPUs (AMD EPYC).", "The learned potential PET-OMat, finite-difference Hessian to precondition DFT's relaxation (30 atoms): 17 s on 4 vCPUs (AMD EPYC).", "VASP, optB86b-vdW relaxation (30 atoms, 9 k-points, 3 steps): 4.4 min on 32 vCPUs (AMD EPYC).", "VASP, optB86b-vdW single point with band energies (30 atoms, 36 k-points, bands at 146 k-points): 22 min on 32 vCPUs (AMD EPYC).", "Together these used 17 vCPU-hours."]}}